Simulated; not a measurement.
{"formula": "GaSb", "space_group": "F-43m", "property": "relaxed structure and ground state", "method": {"name": "r²SCAN-L", "program": "VASP 6.6.1", "in_general": "The crystal is relaxed with density functional theory in VASP, a plane-wave PAW code, using r²SCAN-L, a meta-GGA functional that takes the density's Laplacian in place of the orbitals' kinetic energy, with spin. DFT starts from a learned potential's guess (PET-MAD or PET-OMat) where that lies near the starting structure, and from the starting structure too where the guess goes far. A few collinear magnetic orders are tried wherever a moment survives, and the relaxation keeps the starting symmetry unless such an order lowers it. All this is at 0 K, for perfectly ordered crystals, without zero-point energy, spin–orbit coupling, a Hubbard U or long-range dispersion forces. VASP gives the energies, forces and stresses, and our own optimiser moves the atoms and the cell, with the stress corrected for the finite cutoff. With moments it converges badly in VASP at these settings. In our tests on 16 small magnets a tenth of its runs failed, and only four crystals had a result after four or more hours on 16 CPUs. Four elements that it doesn't take here converged in it to energies that seem too low by over 0.1 eV per atom, and a compound could do the same.", "caveats": ["In our tests this functional took one or more elements, which it isn't run on, to energies that seem too low by over 0.1 eV per atom. A compound could do the same."]}, "structure": {"cell": {"a": 6.151}, "sites": [["Ga", "4a", 0, 0, 0], ["Sb", "4c", 0.25, 0.25, 0.25]], "relaxed_in": "r²SCAN-L", "starting_structure": "a calculated one from the Materials Project", "before_relaxation": {"space_group": "F-43m", "cell": {"a": 6.137}, "sites": [["Ga", "4a", 0, 0, 0], ["Sb", "4c", 0.25, 0.25, 0.25]]}}, "values": {"volume_Å3_per_atom": 29.09, "density_g_per_cm3": 5.46, "formation_energy_eV_per_atom": -0.211, "band_gap_eV": 0.18, "least_direct_gap_eV": 0.18, "magnetic_order": "none"}, "notes_on_the_results": {"notes": ["Relaxed GaSb: space group F-43m, 2 atoms in the primitive cell, 29.09 Å³ per atom, 5.46 g/cm³", "Neighbours: Ga has 4 Sb at 2.66 Å [tetrahedron]. Sb has 4 Ga at 2.66 Å [tetrahedron].", "Formation energy: −0.211 eV per atom, from α-Ga (space group Cmce) and rhombohedral Sb (space group R-3m).", "Magnetism: no moments survive from a start with parallel spins.", "Band gap (r²SCAN-L): 0.18 eV, direct, at Γ."]}, "run_times": {"this_calculation": ["VASP, r²SCAN-L single point, 2 runs (2 atoms): 1.8 min (5×5×5 k-mesh, spin-polarised, light settings) and 2.0 min (7×7×7 k-mesh) on 4 vCPUs (AMD EPYC).", "The learned potential PET-OMat, finite-difference Hessian to precondition DFT's relaxation (2 atoms): 10 s on 4 vCPUs (AMD EPYC).", "VASP, r²SCAN-L relaxation (2 atoms, 6×6×6 k-mesh, 3 steps): 5.5 min on 4 vCPUs (AMD EPYC).", "VASP, r²SCAN-L single point with band energies (2 atoms, 7×7×7 k-mesh, bands at 76 k-points): 2.1 min on 4 vCPUs (AMD EPYC).", "Together these used 46 vCPU-minutes."]}}